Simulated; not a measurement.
{"formula": "K3Ag3Ta2S8", "space_group": "C2/c", "property": "refractive index and optical absorption", "method": {"name": "r²SCAN+rVV10 by independent particles, moved to HSE06's gap, without excitons, local fields, phonons or spin–orbit coupling", "program": "dft", "known_error": "In our tests on 54 crystals with direct gaps over 1.2 eV, it missed the refractive index measured below the gap by 3% on average, while Abbe numbers were about a quarter too high, and absorption near the edge was often only half the measured."}, "notes": ["The onsets share the error of HSE06's gap. In our tests on nine compounds of Cu with an early transition metal, HSE06 was usually too wide, by 0.3 eV on average, and in two such oxides of Ag it was within 0.25.", "Coordinates of k are in the reciprocal axes of the conventional cell.", "The remaining notes are on the crystal's structure and ground state.", "r²SCAN+rVV10 puts Cu's and Ag's filled d levels too high, so such a compound's gap is typically 0.6 to 1.1 eV too narrow, and can close."], "caution": "The crystal's structure or ground state is in some doubt; see the notes after the results.", "structure": {"cell": {"a": 24.344, "b": 5.942, "c": 13.573, "beta": 118.58}, "sites": [["K", "4a", 0, 0, 0], ["K", "8f", 0.1963, 0.4019, 0.1124], ["Ag", "4e", 0, 0.6644, 0.25], ["Ag", "8f", 0.1309, 0.182, 0.2993], ["Ta", "8f", 0.1294, 0.3166, 0.7825], ["S", "8f", 0.051, 0.4582, 0.1521], ["S", "8f", 0.0961, 0.1152, 0.8904], ["S", "8f", 0.1598, 0.088, 0.6826], ["S", "8f", 0.2142, 0.4766, 0.3992]], "relaxed_in": "r²SCAN+rVV10", "starting_structure": "a measured one from the Crystallography Open Database"}, "values": {"refractive_index_at_long_wavelengths": 2.18, "electronic_permittivity": 4.77, "refractive_index_at_589_nm": 2.3, "refractive_index_at_589_nm_by_polarisation": {"nearly perpendicular to the ab plane": 2.25, "at 10° from a": 2.31, "along b": 2.35}, "birefringence_at_long_wavelengths": 0.093, "birefringence_at_589_nm": 0.106, "abbe_number": 12, "onset_of_direct_absorption_at_1_per_μm_eV": 3.39, "onset_above_band_gap_eV": 0.18, "onset_of_direct_absorption_at_10_per_μm_eV": 3.64, "direct_absorption_at_589_nm_per_μm": 0, "efficiency_of_an_ideal_solar_cell_0.5_μm_thick_by_direct_absorption_percent": 1.9}, "ground_state": {"method": "r²SCAN+rVV10", "program": "dft", "energy_above_hull_meV_per_atom": 0, "magnetic_order": "none"}, "notes_on_the_results": {"notes": ["Every transition is moved up by 0.69 eV, which makes the least direct gap 3.22 eV, as in HSE06. That is also its band gap, to within 0.02 eV.", "The transition across r²SCAN+rVV10's least direct gap, at a point near k = (0, 0.49, 0), is forbidden or nearly so: its Kane energy 2|p|²/m is under 0.01 eV. The first transition at that point whose mean Kane energy is 1 eV or more lies 0.82 eV higher.", "Some polarisation reaches 1 per μm at 3.36 eV, and at 3.47 eV all of them do, a spread of 0.11 eV. The first polarisation lies at 19° from a and the last along b, 90° apart.", "Up to 10 eV, the mean ε₂, smoothed by 0.1 eV, has peaks of 5.5 at 4.8 eV, 5.2 at 6.0 eV and 4.5 at 9.1 eV.", "The remaining notes are on the crystal's structure and ground state.", "Its volume ends 6% larger and its cell's b ends 6% longer than in the measured structure from which it began, which is beyond the usual error."]}, "run_times": {"this_property": ["HSE06 single point with band energies (32 atoms, 12 k-points, bands at 6 k-points): 51 s on 32 vCPUs (AMD EPYC).", "r²SCAN+rVV10 single point with independent-particle optics (32 atoms, 24 k-points, 12-point k-mesh for the optics, 332 bands, k·p interpolation between the k-points): 67 s on 16 vCPUs (AMD EPYC).", "r²SCAN+rVV10 single point with independent-particle optics (32 atoms, 24 k-points, 1 k-point for the optics, 86 empty bands): 40 s on 16 vCPUs (AMD EPYC).", "Together these used 56 vCPU-minutes."]}}